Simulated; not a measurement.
{"film": "amorphous In–W oxide (In:W = 14:1)", "defect": "an oxygen vacancy", "series": "Oxygen vacancies in amorphous In–W oxide (In:W = 14:1), from site to site", "method": "Plane-wave PAW DFT in our DFT code, at the one k-point (¼, ¼, ¼) and at the film's own fixed lattice. r²SCAN found the structures, with the middle of a smooth cutoff at 330 eV in the searches and then at 540 eV. HSE06, DD-PBE0 and HISS are single points at those structures, at 510 eV. DD-PBE0 has 1/ε∞ = 0.24 of exact exchange, by the film's calculated ε∞, and HISS is a double range-separated hybrid. An even number of electrons was relaxed without spin, and then tested for a lower magnetic state in r²SCAN, but in the hybrids' single points only at saddles with a narrow gap, and where W has about a fifth or more of r²SCAN's highest filled level. \"HSE06, relaxed\" is no single point, but has each structure converged again in HSE06. At each charge DFT relaxed starting structures about the site, and for a full shell that stayed there a learned potential proposed more. The lowest form at the site was taken, which needn't be the lowest in the cell. Where hops were searched, it then settled, step by step, into any lower minimum that it reaches with its electrons kept, either over less than 0.2 eV or, if that minimum is no hop away, by a way no higher than its lowest hop. Values are for the settled form unless they say otherwise. No search was made for single electrons on one or two W ions, which r²SCAN may not hold. A vacancy lies at that O site of the perfect film which is left over when all O are matched to those by the least movement, so it can move while trapped electrons stay on some of the same metals. An ionised one often settles at another site, and its main level then includes that move. Annealing, which wasn't done, would let an ionised one find lower sites and the glass close up further about it, and so raise its levels. Where no other start held two electrons, some moved metals or an O by 1 to 3 Å to make room for them, and how fast such a form arises is unknown. A formation energy has the Fermi level at the conduction edge, counts O from ½O₂ and H from ½H₂ at rest, and has Kumagai and Oba's correction for a charge's images. A level (q/q′) is the Fermi level at which those charges tie. Levels are counted from the same method's conduction edge in the perfect cell, with its atoms at rest, so a negative one is in the gap and a positive one in the band. That edge is at Γ, from a 2×2×2 mesh. Electrons that spread over more than a quarter of the atoms are the band's, and give no value. Atoms' shares and charges, lengths and harmonic wavenumbers are r²SCAN's. A free energy adds the ideal gas and three modes for each atom that comes or goes, and no other change in the film's vibrations or edges. To see whether the glass itself had relaxed, each full shell's form was undone, with any missing O put back in the best of up to 25 holes. A form one hop away wasn't, and may include such a gain. It's the end of one of the lowest few hops, and others may end lower. A metal counts as bonded to O and to H within 2.65 and 2.45 Å for In and 2.55 and 2.25 Å for W. A bond to O is broken or made if it passes that by 0.15 Å on both sides. Coordinates are in Å from the O, the vacant site, the H or the middle of two H.", "film's_making": "The film is modelled by 6 cubic and periodic cells of 156 atoms, with no surface and no hydrogen of their own. They're fully oxidised (In at +3, W at +6), so no cation dopes them, and they have no carriers. A learned potential cooled each from a melt, at 30 K/ps from 1,900 to 700 K, at no pressure. Its cations began mixed at random, and cells so small can't show whether they would separate. 1 more of this film's cells was dropped for beginning to crystallise. r²SCAN relaxed the cells to zero pressure, though a cube keeps a shear stress, mostly of 1 to 2 GPa, and aged them: it put a vacancy (neutral, and +2) or a proton at each O, or a hydride beside each metal atom, relaxed, undid that and relaxed again, and kept forms that were over 0.04 eV lower with no O–O or metal–metal bond. A wider search can still find lower ones. A sputtered or ALD film isn't made so, and its structure may differ.", "known_errors": "A random sample of defects was repeated, across some tens of amorphous oxides of In or Sn with various other cations. At the same structures, 34 r²SCAN levels differed in VASP by 0.03 eV, and 70 formation energies by 0.05 (root mean squares; 2 and 4% of the gap). From each method's conduction edge, 136 levels lay on average 0.53 eV higher in r²SCAN than in the RPA with G₀W₀'s edge, and 0.38 higher in HSE06 (20 and 14% of G₀W₀'s gap). DD-PBE0's and HISS's differed from the RPA's by 2 and 4% of it (root mean squares), though their gaps are 19 and 23% wider. None of those was a one-electron level, or that of a hydroxyl's own search. The following tests are of the same methods in amorphous In–Ga–Zn oxides, and not in this film. At 34 sites r²SCAN's search was repeated with twice the effort and another seed. Of their 60 forms, 49 kept their energy within 0.05 eV. Seven came out lower, by up to 0.4 eV (about 30% of r²SCAN's gap), and four higher, by up to 0.75. Forms in five compositions were relaxed again in cells eight times as large, in r²SCAN at the lower cutoff and with no new search. Some bare vacancies then gave their electrons to the band, and fell by 0.4 to 1.5 eV (30% of r²SCAN's gap or more), so the small cell can hold forms that a film wouldn't. They were all three neutral ones whose filled level lay within 0.3 eV of the conduction edge, three of 13 from there to 0.7, and seven of nine at +1 within 0.6, but none of 13 deeper forms. With electrons kept at the defect, 39 levels moved by 0.05 eV (root mean square; 4% of that gap), and 81 formation energies by 0.06, but 20 others, in which more than five atoms move over 0.5 Å, by 0.18 (15%). Where the ionised vacancy barely stays at its site, how far it settles depends on the search. ", "lab_check": "Nothing that this method gives for defects in this film has been checked against measurements. Against six measured amorphous oxides with Sn or Mg, HSE06's gaps were on average 31% too narrow, and HISS's and DD-PBE0's 12 and 15% off (root mean squares). What follows is of the same method in oxides of In, Ga and Zn alone. We found no measured thermodynamic level or formation energy of this defect in an amorphous film, so those and their trends with composition are unchecked. In crystalline ZnO, each method makes the vacancy deep, with no stable +1 charge, as is observed. Its filled level's depth there was 32% (1.0 eV) less than its absorption peak's energy in HSE06, which misses our bar of 0.8 eV, and 9 to 11% less in DD-PBE0 and HISS. With no bar set, 53 neutral vacancies' filled levels in amorphous InGaZnO₄ were compared with the mean optical depths of states in two sorts of transistor, which were put down to vacancies only by comparison with DFT. On average HSE06's were 17 and 31% too shallow, DD-PBE0's 36 and 13% too deep, and HISS's within 15%. HSE06's gap of amorphous InGaZnO₄ is 21% under measured ones, and DD-PBE0's and HISS's are 8 to 9% over.", "cell": {"atoms": "In56 W4 O96", "side_Å": 12.8, "film's_density_g/cm³": 7.04}, "site": "cell 3, site 100 (In3), an O that was chosen at random, apart from its cell's others", "that_O_in_the_perfect_film": {"its_metals_(and_how_many_O_each_has)": "In at 2.05 Å (5 O), In at 2.10 Å (6 O), In at 2.17 Å (6 O)", "Bader_charge_e": -1.27, "electron's_potential_energy_over_the_mean_at_O_eV": 0.44, "atoms_within_3.5_Å_xyz": "O 0.00 0.00 0.00; In -1.27 1.24 1.02; In 0.92 0.11 -1.89; In 0.07 -1.91 1.02; O 0.63 -0.84 2.70; O 1.30 -2.00 -1.79; O -2.14 -1.33 1.74; O -1.22 -2.81 -0.45; O -1.00 0.80 -2.89; O 1.16 2.33 -1.83; O 0.26 3.04 0.99; O 2.27 -2.31 1.02; O -2.07 2.73 -0.41"}, "cell's_gap_eV": {"r²SCAN": 1.26, "HSE06": 2.24, "DD-PBE0": 2.84, "HISS": 3.19, "HSE06, relaxed": 2.32}, "calculated_static_permittivity_in_the_correction": 18.3, "charges": [{"charge": "+2", "starting_structures": "28, of which 2 went to another place or bonding", "film's_change": {"furthest_move": "O by 0.76 Å", "move_over_0.5_Å": "3 O and 1 In", "bonds_broken": "8 In–O", "bonds_made": "8 In–O"}, "atoms_within_3.5_Å_xyz": "In 1.03 0.13 -2.07; In -1.54 1.26 1.33; In 0.33 -2.23 0.90; O 0.68 -0.78 2.33; O 1.08 -1.88 -1.38; O -0.98 0.74 -2.28; O -2.10 -0.80 1.46; O 0.19 2.75 1.06; O -1.24 -2.83 -0.39; O 1.25 2.30 -1.80; O -2.23 2.62 -0.28", "formation_energy_eV": {"r²SCAN": 2.82, "HSE06": 3.02, "DD-PBE0": 3.56, "HISS": 4.19}, "of_which_the_images'_correction_in_r²SCAN_eV": 0.28, "a_lower_form_one_hop_away": {"hop": "the vacancy moves", "barrier_in_r²SCAN_eV": 0.47, "formation_energy_eV": {"r²SCAN": 1.65, "HSE06": 1.74, "DD-PBE0": 2.29, "HISS": 2.75, "HSE06, relaxed": 1.82}}}, {"charge": "+1", "starting_structures": "7, of which 4 gave electrons to the conduction band", "trapped_electrons": {"of_the_highest_filled_level": "In with 4 O has 20% (and gains 0.34 e), In with 5 O has 6% (and gains 0.13 e)", "closest_of_those_metals": "In–In at 4.06 Å, against 3.81 in the perfect film"}, "film's_change": {"furthest_move": "In by 0.87 Å", "move_over_0.5_Å": "3 In and 2 O", "bonds_broken": "8 In–O", "bonds_made": "9 In–O"}, "trapped_electrons'_Kohn–Sham_level_eV": {"r²SCAN": -0.16, "HSE06": -0.45, "DD-PBE0": -1.0, "HISS": -0.75, "HSE06, relaxed": -0.65}, "formation_energy_eV": {"r²SCAN": 3.23, "HSE06": 3.29, "DD-PBE0": 3.58, "HISS": 4.14, "HSE06, relaxed": 3.31}, "of_which_the_images'_correction_in_r²SCAN_eV": 0.12}, {"charge": "0", "starting_structures": "28, of which 3 gave electrons to the conduction band", "trapped_electrons": {"of_the_highest_filled_level": "In with 4 O has 26% (and gains 0.76 e), In with 5 O has 10% (and gains 0.27 e)", "closest_of_those_metals": "In–In at 3.49 Å, against 3.81 in the perfect film"}, "film's_change": {"furthest_move": "In by 0.96 Å", "move_over_0.5_Å": "3 In and 2 O", "bonds_broken": "8 In–O", "bonds_made": "9 In–O"}, "atoms_within_3.5_Å_xyz": "In -0.65 0.53 1.26; In 0.94 0.15 -1.82; In 0.39 -2.35 0.78; O 0.62 -0.93 2.38; O 1.11 -2.01 -1.42; O -2.24 -1.03 1.61; O -0.99 0.76 -2.77; O 0.22 2.93 1.02; O -1.27 -2.87 -0.44; O 1.17 2.35 -1.82", "trapped_electrons'_Kohn–Sham_level_eV": {"r²SCAN": -0.43, "HSE06": -0.84, "DD-PBE0": -1.42, "HISS": -1.21, "HSE06, relaxed": -0.97}, "formation_energy_eV": {"r²SCAN": 3.2, "HSE06": 3.04, "DD-PBE0": 3.04, "HISS": 3.48, "HSE06, relaxed": 3.04}}], "level_(+2/0)_from_the_conduction_edge_eV": {"r²SCAN": 0.19, "HSE06": 0.01, "DD-PBE0": -0.26, "HISS": -0.36}, "that_level_with_the_lower_forms_one_hop_away_eV": {"r²SCAN": 0.78, "HSE06": 0.65, "DD-PBE0": 0.37, "HISS": 0.36, "HSE06, relaxed": 0.61}, "stable_charge_at_the_conduction_edge,_before_any_hop": {"r²SCAN": "+2", "HSE06": "+2", "DD-PBE0": "0", "HISS": "0"}, "those_methods_agree_on_it": false, "levels_with_every_charge_at_the_chosen_site_eV": {"(+2/+1)": {"r²SCAN": 0.41, "HSE06": 0.27, "DD-PBE0": 0.02, "HISS": -0.05}, "(+1/0)": {"r²SCAN": -0.03, "HSE06": -0.26, "DD-PBE0": -0.54, "HISS": -0.66, "HSE06, relaxed": -0.27}}, "correlation_energy_U_there,_the_second_electron's_level_less_the_first's_eV": {"r²SCAN": -0.44, "HSE06": -0.53, "DD-PBE0": -0.55, "HISS": -0.6}, "notes": ["At charge +2, relaxing in HSE06 led to another structure, with a move of 0.9 Å, so that has no value.", "At charge +1, in r²SCAN and HSE06, the highest filled level lies over the conduction edge or within 0.6 eV of it, so in a larger cell the band may take its electrons.", "In DD-PBE0 and HISS, the other charge is the stable one after that hop."], "note_on_the_runs": "A run of rough relaxations has up to four, with the time of all and the steps of the longest.", "run_times": ["rough r²SCAN relaxations of a search, in our DFT code, 44 runs (155 to 156 atoms): 58 to 1,635 s each on 4 vCPUs (AMD EPYC, Intel Xeon).", "relaxations with a learned potential, and not DFT, 2 runs (155 atoms): 8 to 9 s each on one shared H100.", "r²SCAN relaxation and single point, in our DFT code, 6 runs (155 to 156 atoms): 302 to 1,135 s each on 8 vCPUs (AMD EPYC, Intel Xeon).", "single points in HSE06, DD-PBE0, HISS, with the search for lower states, in our DFT code, 4 runs (155 to 156 atoms): 49 to 94 s each on one H100.", "HSE06 relaxation and single point, in our DFT code, 4 runs (155 to 156 atoms): 26 to 39 s each on one H100.", "the molecule O₂ in each method, in our DFT code (2 atoms): 331 s on 8 vCPUs (AMD EPYC 9755).", "r²SCAN force constants by finite differences, in our DFT code (156 atoms): 392 s on 8 vCPUs (Intel Xeon).", "single points in r²SCAN, HSE06, DD-PBE0, HISS, with the search for lower states, in our DFT code (156 atoms): 138 s on one H100.", "single points in HSE06, with the search for lower states, in our DFT code (156 atoms): 37 s on one H100."]}